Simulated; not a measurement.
{"formula": "K2Hg3Sn2S8", "space_group": "Aea2", "property": "relaxed structure and ground state", "method": {"name": "r²SCAN", "program": "VASP 6.6.1", "in_general": "The crystal is relaxed with density functional theory in VASP, a plane-wave PAW code, using r²SCAN, a meta-GGA functional, with spin. DFT starts from a learned potential's guess (PET-MAD or PET-OMat) where that lies near the starting structure, and from the starting structure too where the guess goes far. A few collinear magnetic orders are tried wherever a moment survives, and the relaxation keeps the starting symmetry unless such an order lowers it. All this is at 0 K, for perfectly ordered crystals, without zero-point energy, spin–orbit coupling, a Hubbard U or long-range dispersion forces. VASP gives the energies, forces and stresses, and our own optimiser moves the atoms and the cell, with the stress corrected for the finite cutoff."}, "values": {"volume_Å3_per_atom": 28.27, "density_g_per_cm3": 4.6, "formation_energy_eV_per_atom": -0.659, "cohesive_energy_eV_per_atom": 2.85, "band_gap_eV": 1.7, "least_direct_gap_eV": 2.26, "magnetic_order": "none"}, "structure": {"cell": {"a": 19.776, "b": 10.031, "c": 8.551}, "sites": [["K", "8b", 0.1196, 0.21, 0], ["Hg", "4a", 0, 0, 0.3548], ["Hg", "8b", 0.2468, 0.4635, 0.1861], ["Sn", "8b", 0.1338, 0.2157, 0.5031], ["S", "8b", 0.0299, 0.2271, 0.3504], ["S", "8b", 0.1274, 0.0147, 0.6589], ["S", "8b", 0.133, 0.4164, 0.6603], ["S", "8b", 0.2311, 0.2145, 0.3449]], "relaxed_in": "r²SCAN", "starting_structure": "a measured one from the Crystallography Open Database", "before_relaxation": {"space_group": "Aea2", "cell": {"a": 19.563, "b": 9.853, "c": 8.467}, "sites": [["K", "8b", 0.1163, 0.2066, 0], ["Hg", "4a", 0, 0, 0.3543], ["Hg", "8b", 0.2452, 0.4607, 0.1953], ["Sn", "8b", 0.1332, 0.215, 0.5071], ["S", "8b", 0.0308, 0.2302, 0.3483], ["S", "8b", 0.125, 0.0108, 0.6609], ["S", "8b", 0.1328, 0.4167, 0.665], ["S", "8b", 0.233, 0.2126, 0.3537]]}}, "measured": ["Measured at an unlisted temperature: a = 19.563 Å, b = 9.853 Å and c = 8.467 Å (Liao et al., Journal of the American Chemical Society, 2003; COD 4114010). The relaxed volume is 3.9% larger. In the measured cell, the relaxed fractional coordinates put every atom within 0.08 Å of its measured place."], "notes_on_the_results": {"notes": ["Relaxed K₂Hg₃Sn₂S₈: space group Aea2, 30 atoms in the primitive cell, 28.27 Å³ per atom, 4.60 g/cm³", "Neighbours: K has 8 S at 3.24 to 3.68 Å [KS₈ triangular dodecahedron]. Hg1 has 4 S (2 at 2.35 and 2 at 3.22 Å, the nearest two 178° apart) [HgS₄, with angles of 87, 92, 118 and 178°; 2 more S at 3.62 Å]. Hg2 has 4 S (2 at 2.43, 1 at 2.86 and 1 at 2.89 Å, the nearest two 169° apart) [HgS₄, with angles of 89 to 169°]. Sn has 4 S (1 at 2.35, 2 at 2.42 and 1 at 2.44 Å) [SnS₄ tetrahedron, angles 105 to 113°]. S1 and S2 have 1 Hg at 2.35 to 2.43 Å, 1 Sn at 2.42 to 2.44 Å (Hg–S–Sn 99 to 100°) and 2 K at 3.28 to 3.52 Å. S3 has 1 Sn at 2.42 Å, 2 Hg at 2.43 and 3.22 Å and 2 K at 3.26 and 3.58 Å. S4 has 1 Sn at 2.35 Å, 2 Hg at 2.86 and 2.89 Å and 2 K at 3.24 and 3.68 Å. The shortest Hg–Sn distance is 3.65 Å and K–Hg 3.91 Å.", "Formation energy: −0.659 eV per atom, from bcc K (space group Im-3m), solid Hg (space group R-3m), grey Sn (space group Fd-3m) and orthorhombic S₈ (space group Fddd).", "Magnetism: no moments survive from a start with parallel spins.", "Band gap (r²SCAN): 1.70 eV, indirect, from the zone-boundary point k = (0, 1, 0) to Γ. The least direct gap is 2.26 eV, at Γ. Here k is in the reciprocal axes of the conventional cell."]}, "run_times": {"this_calculation": ["VASP, r²SCAN single point, 2 runs (30 atoms): 12 min (9 k-points, spin-polarised, light settings) and 17 min (30 k-points) on 16 vCPUs (AMD EPYC).", "The learned potential PET-OMat, finite-difference Hessian to precondition DFT's relaxation (30 atoms): 13 s on 4 vCPUs (AMD EPYC).", "VASP, r²SCAN relaxation (30 atoms, 9 k-points, 10 steps): 54 min on 16 vCPUs (AMD EPYC).", "VASP, r²SCAN single point with band energies (30 atoms, 16 k-points, bands at 43 k-points): 51 min on 16 vCPUs (AMD EPYC).", "Together these used 36 vCPU-hours."]}}